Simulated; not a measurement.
{"formula": "MnB2S4O16", "space_group": "P2_1/c", "property": "relaxed structure and formation energy", "method": {"name": "r²SCAN+U (U = 1.7 eV on Mn)", "program": "dft", "known_error": "On oxides and halides with a U in our tests, it missed measured formation enthalpies by 0.03 eV per atom and volumes by 1% on average. Its competing phases and elements may have used one too. Put on one zero, their energies agreed within 0.13 meV per atom in nine of ten, but about one magnetic run in fifty ended in another state."}, "notes": ["The hull is built from a list of measured and predicted phases of these elements, in the same method. Most of those were relaxed by a learned potential and then loosely by DFT, which in a few left the potential's cell as it was.", "The energies of the metals with a U, and of O₂, F₂ and Cl₂, each have a shift that is fitted to measured formation enthalpies.", "A label such as S1 counts that element's sites, in the structure's order.", "Our list of phases has no other structure of this formula, so none was compared.", "In our tests on oxides of divalent Mn or Ni, the gap in r²SCAN with a U was mostly too narrow, by up to 1.8 eV.", "r²SCAN+U can choose the wrong magnetic order, or give one to a crystal that really has none."], "structure": {"cell": {"a": 8.148, "b": 7.937, "c": 9.979, "beta": 119.12}, "sites": [["Mn", "2a", 0, 0, 0], ["B", "4e", 0.2792, 0.025, 0.6395], ["S", "4e", 0.0415, 0.5866, 0.8552], ["S", "4e", 0.4384, 0.1696, 0.1509], ["O", "4e", 0.0411, 0.744, 0.9264], ["O", "4e", 0.0671, 0.5965, 0.723], ["O", "4e", 0.1395, 0.512, 0.1907], ["O", "4e", 0.1935, 0.0311, 0.4698], ["O", "4e", 0.2928, 0.042, 0.0824], ["O", "4e", 0.3589, 0.1869, 0.7051], ["O", "4e", 0.4144, 0.6103, 0.1889], ["O", "4e", 0.4798, 0.7262, 0.4381]], "relaxed_in": "r²SCAN+U (U = 1.7 eV on Mn)", "before_relaxation": {"source": "a calculated one from the Open Quantum Materials Database", "space_group": "P2_1/c", "cell": {"a": 7.918, "b": 7.848, "c": 9.719, "beta": 117.33}, "sites": [["Mn", "2a", 0, 0, 0], ["B", "4e", 0.2786, 0.027, 0.6406], ["S", "4e", 0.0511, 0.5894, 0.8553], ["S", "4e", 0.4416, 0.1695, 0.1462], ["O", "4e", 0.047, 0.7468, 0.9299], ["O", "4e", 0.0832, 0.6044, 0.7218], ["O", "4e", 0.1331, 0.513, 0.1926], ["O", "4e", 0.2022, 0.0322, 0.4685], ["O", "4e", 0.298, 0.0388, 0.0697], ["O", "4e", 0.3507, 0.1929, 0.7046], ["O", "4e", 0.4175, 0.6075, 0.191], ["O", "4e", 0.4666, 0.7368, 0.4382]]}}, "values": {"formation_energy_eV_per_atom": -1.764, "energy_above_hull_meV_per_atom": 0, "band_gap_eV": 5.63, "gap_is_direct": true, "least_direct_gap_eV": 5.63, "density_g_per_cm3": 2.71, "volume_Å3_per_atom": 12.25, "magnetic_order": "antiferromagnetic", "kind_of_order_is_decided_in_this_method": true, "net_moment_μB_per_formula_unit": 0.0, "dimensions_of_bonding": 3, "is_polar": false, "nearest_neighbours_Å": {"S–O": 1.42, "B–O": 1.44, "Mn–O": 2.14}, "neighbours": {"Mn": "6 O (2 at 2.14, 2 at 2.16 and 2 at 2.24 Å) [MnO₆ octahedron]", "B": "4 O (2 at 1.44 and 2 at 1.49 Å)", "S1 and S2": "4 O at 1.42 to 1.53 Å", "O1, O2 and O5": "1 S at 1.43 to 1.45 Å and 1 Mn at 2.14 to 2.24 Å (S–O–Mn 142 to 171°)", "O3, O4, O6 and O7": "1 B at 1.44 to 1.49 Å and 1 S at 1.53 Å (B–O–S 126 to 132°)", "O8": "1 S at 1.42 Å"}, "lowest_mixture_of_other_formulas": [{"formula": "B2S2O9", "space_group": "C2", "share_of_atoms": 0.565, "formation_energy_eV_per_atom": -1.836, "structure_is_from": "the Materials Project"}, {"formula": "MnS2O7", "space_group": "C2", "share_of_atoms": 0.435, "formation_energy_eV_per_atom": -1.643, "structure_is_from": "our own calculations"}], "energy_above_that_mixture_meV_per_atom": -13}, "notes_on_the_results": {"notes": ["DFT reaches this structure both by itself and after a learned potential has taken the relaxation's first steps. No distortion of lower symmetry was looked for, except any that an order of spins or orbitals brings, so the crystal may be unstable against one.", "Through its 6 O, Mn shares corners with 6 S. Through its 4 O, B shares corners with 4 S. Through its 4 O, S1 shares corners with 2 Mn and 2 B. Through its 4 O, S2 shares corners with 1 Mn and 2 B.", "The formation energy is relative to Mn's fitted energy, α-rhombohedral B, orthorhombic S₈ and O₂'s fitted energy.", "The relaxed crystal is itself among the listed phases, one from OQMD.", "Occupations of the d shells' natural orbitals, out of 1 for each spin, with U = 1.7 eV on Mn: Mn, majority 1.00 × 3, 0.99 × 2 and minority 0.07, 0.06, 0.02 × 3.", "The band gap is direct, at the zone-boundary point k = (0, 0, 0.5). The conduction bands are as low at the zone-boundary point k = (0.5, 0, 0), to within 0.01 eV. Here k is in the reciprocal axes of the conventional cell."]}, "run_times": {"relaxation_and_ground_state": ["The learned potential PET-OMat, first guess at the structure, which DFT may not use (46 atoms): 23 s on 4 vCPUs (AMD EPYC).", "r²SCAN+U single point, 13 runs (spin-polarised): from 12 s (46 atoms, 24 k-points, light settings) to 58 s (46 atoms, 72 k-points) on 16 vCPUs (AMD EPYC), summing to 5.0 min.", "r²SCAN+U relaxation, 2 runs (46 atoms, spin-polarised): 36 s (18 k-points, 8 steps) and 55 s (3×3×3 k-mesh, 9 steps) on 16 vCPUs (AMD EPYC).", "r²SCAN+U single point with band energies, 2 runs (46 atoms, 72 k-points, spin-polarised): 88 s (bands at 51 k-points) and 1.7 min (bands at 81 k-points) on 16 vCPUs.", "Together these used 2.6 vCPU-hours."]}}